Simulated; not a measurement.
{"formula": "In2O(PO4)", "space_group": "P-1", "property": "point defect", "of": {"defect": "Cl on O's site", "site": ["O", "2i", 0.2559, 0.9865, 0.0359]}, "method": {"name": "DD-RSH-CAM supercell at one k-point, with the atoms held where r²SCAN left them after a search in PBEsol, and corrected for its size", "program": "VASP 6.6.1, with our DFT code for the band gap and the permittivities, and pydefect 0.10.1 for the correction", "known_error": "Seventeen donors' levels were 0.19 eV from measured ones on average, but the six deeper than 0.1 eV were 0.4 off and the worst 1.7."}, "notes": ["The remaining notes are on the crystal's structure and ground state.", "The gap in r²SCAN is typically 20 to 30% too narrow, by our tests."], "caution": "Some of these results are doubtful; see the notes after them.", "values": {"stable_charges": null, "transition_levels": null}, "structure": {"cell": {"a": 5.259, "b": 6.368, "c": 6.832, "alpha": 107.64, "beta": 109.26, "gamma": 95.76}, "sites": [["In", "2i", 0.0693, 0.2878, 0.0127], ["In", "2i", 0.3332, 0.8689, 0.7297], ["P", "2i", 0.334, 0.3195, 0.6042], ["O", "2i", 0.1014, 0.3064, 0.3896], ["O", "2i", 0.2085, 0.1752, 0.7112], ["O", "2i", 0.2559, 0.9865, 0.0359], ["O", "2i", 0.4216, 0.7674, 0.4375], ["O", "2i", 0.4434, 0.5639, 0.7749]], "relaxed_in": "r²SCAN", "starting_structure": "a measured one from the Crystallography Open Database"}, "ground_state": {"method": "r²SCAN", "program": "our DFT code", "energy_above_hull_meV_per_atom": 0, "magnetic_order": "none"}, "notes_on_the_results": {"notes": ["Charges from +1 to −1 were calculated, in a supercell of 80 atoms whose images lie 10.5 Å apart. There, at one mean-value k-point, away from Γ, VASP relaxed twelve defect structures with PBEsol, and then, with r²SCAN, the best at each charge that the defect held. A relaxation stops, often at its first step in the second functional, once it is predicted to gain under 4 meV more in the first or 8 meV in the second, and that gain is counted. One that runs out of steps may have up to 50 meV left. The size correction (after Kumagai and Oba) uses a static permittivity of 11.3 to 13.2 by axis. Of three sites it is on the one that is lowest at a charge of +1, by 1.37 and 1.75 eV in PBEsol. Its other charges were started only there, and on another site its levels may differ. Of the five sites that O has, only three were calculated.", "VASP then ran DD-RSH-CAM on two of the defect's structures and on the perfect cell, with the atoms held. Those are the states that were stable in r²SCAN or might become so, and the hybrid hasn't tested any other charge. The valence-band top is the perfect cell's highest level, moved by r²SCAN's step from its k-point to the true top, and the gap of 4.3 eV is DD-RSH-CAM's by our DFT code. DD-RSH-CAM's share of exact exchange falls from 100% at short range to 25% at long range, which is the inverse of the crystal's electronic permittivity, and is half way between at 0.3 Å.", "Its levels in DD-RSH-CAM aren't settled, since at a charge of 0 a carrier has a wide orbital, which in so small a cell gains up to 0.4 eV too much by exchange with itself.", "Counting from the valence-band top, the study from r²SCAN's energies, in HSE06's gap of 3.3 eV, has (+1/0) at 2.90 eV. That puts (+1/0) 0.44 eV below HSE06's conduction-band bottom. That study's energy at a charge of 0 isn't plain r²SCAN's, whose self-interaction tends to spread a carrier. The trapped electron's energy is taken from its orbital, as calculated in the same structure without that carrier. Not all of that study's levels are settled.", "These further numbers aren't settled. By DD-RSH-CAM's own states, at +1 and 0, (+1/0) lies 0.51 eV below the conduction-band bottom. The energy of so spread an electron depends on the cell. At its one k-point, the perfect crystal's lowest empty level lies 0.13 eV above the conduction-band bottom, and the electron gains up to 0.45 eV by exchange with itself."]}, "run_times": {"this_property": ["Our DFT code, r²SCAN DFPT permittivity and Born charges with their ground state (16 atoms, 80 k-points, further k-points of its own for the field's response): 23 s on 16 vCPUs (AMD EPYC).", "Our DFT code, RPA@r²SCAN dielectric matrix at one q-point with its ground state (16 atoms, 4 k-points, 837 empty bands, 150 eV screening cutoff): 21 s on 16 vCPUs (AMD EPYC).", "Our DFT code, DD-RSH-CAM single point (16 atoms, 48 k-points): 88 s on 16 vCPUs (AMD EPYC).", "Our DFT code, DD-RSH-CAM's screened stand-in single point with band energies (16 atoms, 48 k-points, bands at 2 k-points): 2.3 min on 16 vCPUs (AMD EPYC).", "Our DFT code, r²SCAN single point (16 atoms, 48 k-points): 12 s on 4 vCPUs (AMD EPYC).", "Our DFT code, HSE06 single point with band energies (16 atoms, 48 k-points, bands at 2 k-points): 2.2 min on 16 vCPUs (AMD EPYC).", "Our DFT code, r²SCAN single point with band energies (16 atoms, 120 k-points, bands at 4 k-points): 8 s on 16 vCPUs (AMD EPYC).", "Our DFT code, r²SCAN DFPT Γ-point phonons, permittivity and Born charges with their ground state (16 atoms, 80 k-points, further k-points of its own for the field's response): 50 s on 16 vCPUs (AMD EPYC).", "pydefect, finite-size charge corrections, 19 runs: 2 to 4 s each on 4 vCPUs, summing to 48 s.", "Its runs, timed or not, include those on the perfect crystal, and the semilocal search for the defect's structures."]}}